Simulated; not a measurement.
{"series": "A metal's adatom takes a ligand from the terrace and desorbs (the metal and its face: Re on Re(0001); the element that it takes: F; its other ligands, which are O atoms: 0; the atoms of that element on the cell's terrace: 4)", "what_changes": "the atoms of that element that it already has", "about": "These values are gathered from the members' own records, and the series may have further members that aren't given here. A pair of members is compared in the methods that have both. The methods disagree on it if two put it in opposite orders, each by more than any stated margin, and it's otherwise too close to tell if one is within that margin. Signs are counted likewise. A percentage is null where the mean size is within the margin. Agreement between methods doesn't show that they're right.", "quantities": [{"quantity": "the barrier to the ligand's uptake, from the lowest earlier minimum, in eV", "methods_and_checks": ["Plane-wave PAW DFT on slabs in the DFT code, with no zero-point terms. A learned potential proposed the structures, r²SCAN+rVV10 converged them, and any other method is a single point on those. This sort of step hasn't been checked against measurements. In a related check of 14 measured bonds of H, O, Cl and I atoms to metals, r²SCAN+rVV10 overbound by a mean 12% (28% in the four with a halogen), where RPBE erred by 5%. RPBE has no dispersion term, so can put a state that dispersion binds, as it does a large adsorbed molecule, far too high. The methods' agreement is therefore also counted without it. Each member's path starts from just one arrangement. So a difference of several tenths of an eV, or as much as a barrier itself, may only reflect the side from which the ligand comes, or a missed path."], "members": [{"member": "1", "note": "Its own record lists a doubt. It counts from a form of the surface 0.33 eV below the prepared one.", "r²SCAN+rVV10": 0.84, "rev-vdW-DF2": 0.7, "RPBE": 0.62}, {"member": "2", "note": "Its own record lists a doubt. The barrier counts from before a move of 2.7 Å to the path's start, whose own saddle wasn't located. ", "r²SCAN+rVV10": 0.76, "rev-vdW-DF2": 0.62, "RPBE": 0.51}, {"member": "3", "note": "Its own record lists a doubt. It counts from a form of the surface 0.25 eV below the prepared one. The barrier counts from before a move of 2.1 Å to the path's start, whose own saddle wasn't located. ", "r²SCAN+rVV10": 1.03, "rev-vdW-DF2": 0.88, "RPBE": 0.78}, {"member": "4", "note": "Its own record lists a doubt. It counts from a form of the surface 0.33 eV below the prepared one. Its path ends 0.54 eV above the lowest adsorbed product found.", "r²SCAN+rVV10": 1.13, "rev-vdW-DF2": 1.03, "RPBE": 1.08}, {"member": "5", "note": "Its own record lists a doubt. It counts from a form of the surface 0.26 eV below the prepared one.", "r²SCAN+rVV10": 1.4, "rev-vdW-DF2": 1.11, "RPBE": 1.18}], "agreement": {"margin": 0.03, "all methods but RPBE": {"on_each_member's_sign": {"agree": 5, "disagree": 0}, "on_each_pair's_order": {"agree": 10, "disagree": 0}}, "all methods": {"on_each_member's_sign": {"agree": 5, "disagree": 0}, "on_each_pair's_order": {"agree": 10, "disagree": 0}}, "rev-vdW-DF2 against r²SCAN+rVV10": {"on_each_member's_sign": {"agree": 5, "disagree": 0}, "on_each_pair's_order": {"agree": 10, "disagree": 0}, "mean_difference": -0.164, "mean_absolute_difference_as_percent_of_the_mean_size": 15.9, "mean_absolute_difference_in_changes_between_members_as_percent_of_their_mean_size": 24.8}, "RPBE against r²SCAN+rVV10": {"on_each_member's_sign": {"agree": 5, "disagree": 0}, "on_each_pair's_order": {"agree": 10, "disagree": 0}, "mean_difference": -0.198, "mean_absolute_difference_as_percent_of_the_mean_size": 19.2, "mean_absolute_difference_in_changes_between_members_as_percent_of_their_mean_size": 27.4}}}, {"quantity": "the reaction energy of the ligand's uptake, to the lowest adsorbed product found, in eV", "methods_and_checks": ["Plane-wave PAW DFT on slabs in the DFT code, with no zero-point terms. A learned potential proposed the structures, r²SCAN+rVV10 converged them, and any other method is a single point on those. This sort of step hasn't been checked against measurements. In a related check of 14 measured bonds of H, O, Cl and I atoms to metals, r²SCAN+rVV10 overbound by a mean 12% (28% in the four with a halogen), where RPBE erred by 5%. RPBE has no dispersion term, so can put a state that dispersion binds, as it does a large adsorbed molecule, far too high. The methods' agreement is therefore also counted without it."], "members": [{"member": "1", "note": "Its own record lists a doubt. It counts from a form of the surface 0.33 eV below the prepared one.", "r²SCAN+rVV10": 0.05, "rev-vdW-DF2": -0.05, "RPBE": -0.17}, {"member": "2", "note": "Its own record lists a doubt.", "r²SCAN+rVV10": 0.2, "rev-vdW-DF2": 0.11, "RPBE": 0.09}, {"member": "3", "note": "Its own record lists a doubt. It counts from a form of the surface 0.25 eV below the prepared one.", "r²SCAN+rVV10": 0.48, "rev-vdW-DF2": 0.39, "RPBE": 0.12}, {"member": "4", "note": "Its own record lists a doubt. It counts from a form of the surface 0.33 eV below the prepared one.", "r²SCAN+rVV10": 0.49, "rev-vdW-DF2": 0.48, "RPBE": 0.53}, {"member": "5", "note": "Its own record lists a doubt. It counts from a form of the surface 0.26 eV below the prepared one.", "r²SCAN+rVV10": 1.25, "rev-vdW-DF2": 0.96, "RPBE": 1.09}], "agreement": {"margin": 0.03, "all methods but RPBE": {"on_each_member's_sign": {"agree": 4, "disagree": 1}, "on_each_pair's_order": {"agree": 9, "disagree": 0, "too_close_to_tell": 1}}, "all methods": {"on_each_member's_sign": {"agree": 4, "disagree": 1}, "on_each_pair's_order": {"agree": 8, "disagree": 0, "too_close_to_tell": 2}}, "rev-vdW-DF2 against r²SCAN+rVV10": {"on_each_member's_sign": {"agree": 4, "disagree": 1}, "on_each_pair's_order": {"agree": 9, "disagree": 0, "too_close_to_tell": 1}, "mean_difference": -0.116, "mean_absolute_difference_as_percent_of_the_mean_size": 23.5, "mean_absolute_difference_in_changes_between_members_as_percent_of_their_mean_size": 21.2}, "RPBE against r²SCAN+rVV10": {"on_each_member's_sign": {"agree": 4, "disagree": 1}, "on_each_pair's_order": {"agree": 8, "disagree": 0, "too_close_to_tell": 2}, "mean_difference": -0.162, "mean_absolute_difference_as_percent_of_the_mean_size": 36.0, "mean_absolute_difference_in_changes_between_members_as_percent_of_their_mean_size": 33.8}}}, {"quantity": "the desorption energy of the lowest adsorbed product found, in eV", "methods_and_checks": ["Plane-wave PAW DFT on slabs in the DFT code, with no zero-point terms. A learned potential proposed the structures, r²SCAN+rVV10 converged them, and any other method is a single point on those. This sort of step hasn't been checked against measurements. In a related check of 14 measured bonds of H, O, Cl and I atoms to metals, r²SCAN+rVV10 overbound by a mean 12% (28% in the four with a halogen), where RPBE erred by 5%. RPBE has no dispersion term, so can put a state that dispersion binds, as it does a large adsorbed molecule, far too high. The methods' agreement is therefore also counted without it."], "members": [{"member": "1", "note": "Its own record lists a doubt.", "r²SCAN+rVV10": 5.62, "rev-vdW-DF2": 5.82, "RPBE": 4.6}, {"member": "2", "note": "Its own record lists a doubt.", "r²SCAN+rVV10": 5.03, "rev-vdW-DF2": 4.78, "RPBE": 3.6}, {"member": "3", "note": "Its own record lists a doubt.", "r²SCAN+rVV10": 4.13, "rev-vdW-DF2": 3.84, "RPBE": 2.56}, {"member": "4", "note": "Its own record lists a doubt.", "r²SCAN+rVV10": 3.91, "rev-vdW-DF2": 3.37, "RPBE": 1.85}, {"member": "5", "note": "Its own record lists a doubt.", "r²SCAN+rVV10": 2.72, "rev-vdW-DF2": 2.1, "RPBE": 0.33}], "agreement": {"margin": 0.03, "all methods but RPBE": {"on_each_member's_sign": {"agree": 5, "disagree": 0}, "on_each_pair's_order": {"agree": 10, "disagree": 0}}, "all methods": {"on_each_member's_sign": {"agree": 5, "disagree": 0}, "on_each_pair's_order": {"agree": 10, "disagree": 0}}, "rev-vdW-DF2 against r²SCAN+rVV10": {"on_each_member's_sign": {"agree": 5, "disagree": 0}, "on_each_pair's_order": {"agree": 10, "disagree": 0}, "mean_difference": -0.3, "mean_absolute_difference_as_percent_of_the_mean_size": 8.9, "mean_absolute_difference_in_changes_between_members_as_percent_of_their_mean_size": 27.9}, "RPBE against r²SCAN+rVV10": {"on_each_member's_sign": {"agree": 5, "disagree": 0}, "on_each_pair's_order": {"agree": 10, "disagree": 0}, "mean_difference": -1.69, "mean_absolute_difference_as_percent_of_the_mean_size": 39.6, "mean_absolute_difference_in_changes_between_members_as_percent_of_their_mean_size": 48.7}}}, {"quantity": "the reaction energy, to the product in the gas, in eV", "methods_and_checks": ["Plane-wave PAW DFT on slabs in the DFT code, with no zero-point terms. A learned potential proposed the structures, r²SCAN+rVV10 converged them, and any other method is a single point on those. This sort of step hasn't been checked against measurements. In a related check of 14 measured bonds of H, O, Cl and I atoms to metals, r²SCAN+rVV10 overbound by a mean 12% (28% in the four with a halogen), where RPBE erred by 5%. RPBE has no dispersion term, so can put a state that dispersion binds, as it does a large adsorbed molecule, far too high. The methods' agreement is therefore also counted without it."], "members": [{"member": "1", "note": "Its own record lists a doubt. It counts from a form of the surface 0.33 eV below the prepared one.", "r²SCAN+rVV10": 5.67, "rev-vdW-DF2": 5.78, "RPBE": 4.44}, {"member": "2", "note": "Its own record lists a doubt.", "r²SCAN+rVV10": 5.23, "rev-vdW-DF2": 4.89, "RPBE": 3.69}, {"member": "3", "note": "Its own record lists a doubt. It counts from a form of the surface 0.25 eV below the prepared one.", "r²SCAN+rVV10": 4.61, "rev-vdW-DF2": 4.23, "RPBE": 2.69}, {"member": "4", "note": "Its own record lists a doubt. It counts from a form of the surface 0.33 eV below the prepared one.", "r²SCAN+rVV10": 4.4, "rev-vdW-DF2": 3.84, "RPBE": 2.38}, {"member": "5", "note": "Its own record lists a doubt. It counts from a form of the surface 0.26 eV below the prepared one.", "r²SCAN+rVV10": 3.96, "rev-vdW-DF2": 3.06, "RPBE": 1.41}], "agreement": {"margin": 0.03, "all methods but RPBE": {"on_each_member's_sign": {"agree": 5, "disagree": 0}, "on_each_pair's_order": {"agree": 10, "disagree": 0}}, "all methods": {"on_each_member's_sign": {"agree": 5, "disagree": 0}, "on_each_pair's_order": {"agree": 10, "disagree": 0}}, "rev-vdW-DF2 against r²SCAN+rVV10": {"on_each_member's_sign": {"agree": 5, "disagree": 0}, "on_each_pair's_order": {"agree": 10, "disagree": 0}, "mean_difference": -0.414, "mean_absolute_difference_as_percent_of_the_mean_size": 9.6, "mean_absolute_difference_in_changes_between_members_as_percent_of_their_mean_size": 52.7}, "RPBE against r²SCAN+rVV10": {"on_each_member's_sign": {"agree": 5, "disagree": 0}, "on_each_pair's_order": {"agree": 10, "disagree": 0}, "mean_difference": -1.85, "mean_absolute_difference_as_percent_of_the_mean_size": 38.8, "mean_absolute_difference_in_changes_between_members_as_percent_of_their_mean_size": 73.4}}}]}